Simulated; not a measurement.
{"formula": "Ca3Ag3P", "space_group": "Cmcm", "property": "orbital make-up of the electronic states", "method": {"name": "r²SCAN, with Löwdin's projections of the states", "program": "our DFT code", "known_error": "In our tests on 61 crystals, our DFT code and VASP agreed within 0.05 eV on a centre and 1 point on a share nine times in ten, but another choice of orbitals often changes a share by 10 to 60% of itself, and typically moves a centre by 0.1 eV, or by 0.3 for an early metal's d and 0.7 for a metal's p."}, "notes": ["Our DFT code projects the states on free atoms' orbitals, made orthogonal by Löwdin's method, and our own script averages over energy, so counts and shares are approximate.", "A shell's centre is the mean energy of the middle 80% of its filled states, over all its element's atoms, and its marks are the means around their 10% and 90% points. Its count includes its share of the bonds, so a formally empty shell has one too.", "Energies are from the Fermi level, and states are counted down to −12 eV, or −17 for P 3p. A shell may have gaps between its marks, so its centre is a mean and needn't be a level. Weight in a distant band can pull a mark far out, and the centre too.", "Densities of states are of both spins, and are converged to about 5%, except beside narrow peaks and in dips. Those at the Fermi level are averaged over about 0.1 eV, so beside a steep edge they take in its tail.", "The empty d shell of Ca is projected on for the shares, and not for the counts.", "The d shell of Ca is wide enough to take in part of the neighbours' states, so its weight at the Fermi level can be too high."], "caution": "Some of these results are doubtful; see the notes after them.", "values": {"filled_shells": {"Ag 4d": {"electrons_per_atom": 9.9, "centre_eV": -4.88, "lower_mark_eV": -5.9, "upper_mark_eV": -4.0}, "P 3p": {"electrons_per_atom": 5.0, "centre_eV": -2.5, "lower_mark_eV": -3.4, "upper_mark_eV": -1.8}}, "states_at_the_fermi_level_per_eV_per_atom": 0.31, "mean_states_per_eV_per_atom_in_ranges_from_the_fermi_level": {"−1.5 to 0 eV": 0.25, "−0.3 to 0 eV": 0.24, "0 to 0.3 eV": 0.41, "0 to 1.5 eV": 0.49}, "shares_at_the_fermi_level_percent": {"Ca 3d": 35, "P 3p": 5, "Ag 4d": 3, "the rest": 56}, "states_at_the_fermi_level_per_eV_per_atom_of_its_element": {"Ca 3d": 0.25, "Ag 4d": 0.024, "P 3p": 0.12}}, "structure": {"cell": {"a": 7.222, "b": 21.709, "c": 4.377}, "sites": [["Ca", "4c", 0, 0.071, 0.25], ["Ca", "8g", 0.2444, 0.3169, 0.25], ["Ag", "4c", 0, 0.5906, 0.25], ["Ag", "8g", 0.1983, 0.4594, 0.25], ["P", "4c", 0, 0.2088, 0.25]], "relaxed_in": "r²SCAN", "starting_structure": "a calculated one from the Open Quantum Materials Database"}, "ground_state": {"method": "r²SCAN", "program": "our DFT code", "energy_above_hull_meV_per_atom": 42, "magnetic_order": "none"}, "notes_on_the_results": {"notes": ["Within 1.5 eV of the Fermi level the density of states, per eV and atom and averaged over about 0.1 eV, is highest (0.85) at +1.45 eV. Within 1.5 eV of the Fermi level it is lowest (0.17) at −1.45 eV.", "The rest of the states lies in shells that aren't named, such as most elements' outer s, or in no orbital, as between the atoms. At the Fermi level it is so large that the named shells are a poor description. Most metals' empty p shells aren't projected on, so their neighbours' counts and shares take in part of that weight."]}, "run_times": {"this_property": ["Our DFT code, r²SCAN single point with density of states, 2 runs (14 atoms, 200 k-points, 1,500-point k-mesh for the density of states): 72 to 82 s each on 16 vCPUs (Intel Xeon).", "Of these, the runs added for the analysis of the shells (methods run: r²SCAN) used 19 vCPU-minutes.", "Of these, the runs added for the analysis of the Fermi level (methods run: r²SCAN) used 22 vCPU-minutes.", "A calculation may also rest on runs that weren't added for it."]}}